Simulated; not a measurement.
{"formula": "TlAgZnF6", "space_group": "P-31c", "property": "phonon spectrum", "method": {"name": "harmonic phonons by finite displacements in r²SCAN", "program": "The DFT code for the forces and phonopy 4.13 for the interpolation, with our own scripts for the force constants and sums", "known_error": "In our tests of r²SCAN on insulators without moments, the highest optical frequency at Γ, without any longitudinal shift, was typically 1.3% from the measured one (91 crystals) and the entropy at 298 K 1.2% (62), with nine in ten within about 6 and 4%, but one soft polar mode was 30% too low."}, "notes": ["The force constants are from frozen waves at 4 distinct wavevectors, on a superlattice that is at least 11 Å across.", "The LO–TO splitting is from Born charges and ε∞ found by perturbation theory with r²SCAN.", "The optical frequencies at Γ are without the shift of the longitudinal modes.", "The sums over the modes are given whether or not the crystal survives to each temperature, and leave out anharmonicity and thermal expansion.", "An instability between the calculated wavevectors could be missed, as could a weak one to a uniform strain.", "The Debye temperature is that of a Debye spectrum with the same mean frequency, and can lie far from the usual one, which rests on the sound waves.", "The dispersion's lines are in the reciprocal axes of the conventional cell, and run from Γ up to the wave that doubles the primitive cell. A point with * is interpolated, which is least sure for the lowest branches, and can make a real mode imaginary. At ζ = 0 the longitudinal modes have their shift for that direction.", "The vibrations are calculated without spin–orbit coupling, which can shift them with such heavy atoms.", "The remaining notes are on the crystal's structure and ground state.", "r²SCAN puts Cu's and Ag's filled d levels too high, so such a compound's gap is typically 1 to 2 eV too narrow, and can close."], "structure": {"cell": {"a": 5.641, "c": 9.752}, "sites": [["Tl", "2c", "1/3", "2/3", 0.25], ["Ag", "2b", 0, 0, 0], ["Zn", "2d", "2/3", "1/3", 0.25], ["F", "12i", 0.0198, 0.3742, 0.6372]], "relaxed_in": "r²SCAN", "starting_structure": "a calculated one from the Alexandria database"}, "values": {"has_imaginary_modes": false, "highest_frequency_cm-1": 435, "optical_frequencies_at_gamma_cm-1": [41, 41, 45, 56, 67, 67, 73, 75, 90, 92, 92, 98, 98, 113, 113, 150, 150, 157, 159, 165, 165, 174, 179, 191, 191, 192, 192, 230, 230, 238, 238, 292, 292, 311, 311, 311, 325, 325, 326, 326, 335, 367, 391, 391, 396, 399, 403, 403, 415, 422, 426], "highest_longitudinal_frequency_at_gamma_cm-1": 435, "frequencies_at_zone_boundary_cm-1": {"M": [17, 27, 33, 48, 51, 60, 61, 65, 69, 73, 76, 89, 92, 92, 106, 111, 112, 122, 130, 132, 150, 157, 158, 163, 166, 169, 191, 197, 197, 208, 234, 243, 243, 251, 294, 301, 316, 316, 318, 321, 345, 351, 354, 356, 359, 363, 392, 396, 400, 410, 415, 417, 425, 432], "A": [24, 24, 24, 24, 37, 37, 69, 69, 85, 85, 85, 85, 90, 90, 101, 101, 101, 101, 158, 158, 159, 159, 159, 159, 177, 177, 191, 191, 191, 191, 235, 235, 235, 235, 300, 300, 300, 300, 326, 326, 326, 326, 336, 336, 397, 397, 398, 398, 398, 398, 414, 414, 424, 424], "L": [30, 30, 35, 35, 54, 54, 61, 61, 73, 73, 80, 80, 100, 100, 104, 104, 116, 116, 133, 133, 152, 152, 162, 162, 167, 167, 197, 197, 201, 201, 234, 234, 253, 253, 300, 300, 305, 305, 327, 327, 340, 340, 358, 358, 370, 370, 388, 388, 406, 406, 418, 418, 426, 426]}, "dispersion_cm-1": {"(ζ, 0, 0)": {"ζ = 0": [0, 0, 0, 41, 41, 45, 56, 67, 67, 73, 75, 90, 92, 92, 98, 102, 113, 113, 150, 157, 159, 165, 165, 173, 174, 179, 191, 192, 192, 192, 230, 230, 238, 239, 292, 292, 311, 311, 311, 325, 326, 326, 335, 367, 386, 391, 391, 396, 399, 403, 415, 422, 426, 435], "ζ = 1/4*": [17, 26, 31, 37, 48, 56, 61, 64, 68, 70, 81, 84, 91, 94, 96, 103, 115, 116, 140, 146, 153, 161, 165, 170, 172, 175, 190, 192, 196, 199, 234, 239, 239, 249, 298, 300, 303, 307, 316, 325, 332, 338, 340, 363, 375, 387, 390, 396, 399, 404, 412, 423, 425, 432], "ζ = 1/2": [17, 27, 33, 48, 51, 60, 61, 65, 69, 73, 76, 89, 92, 92, 106, 111, 112, 122, 130, 132, 150, 157, 158, 163, 166, 169, 191, 197, 197, 208, 234, 243, 243, 251, 294, 301, 316, 316, 318, 321, 345, 351, 354, 356, 359, 363, 392, 396, 400, 410, 415, 417, 425, 432]}, "(ζ, ζ, 0)": {"ζ = 0": [0, 0, 0, 41, 41, 45, 56, 67, 67, 73, 75, 90, 92, 92, 98, 102, 113, 113, 150, 157, 159, 165, 165, 173, 174, 179, 191, 192, 192, 192, 230, 230, 238, 239, 292, 292, 311, 311, 311, 325, 326, 326, 335, 367, 386, 391, 391, 396, 399, 403, 415, 422, 426, 435], "ζ = 1/3*": [33, 33, 50, 50, 52, 52, 63, 63, 68, 73, 73, 74, 87, 104, 104, 115, 115, 116, 127, 127, 155, 155, 160, 160, 176, 178, 183, 183, 198, 212, 225, 227, 253, 253, 304, 304, 319, 327, 327, 333, 340, 344, 351, 351, 358, 358, 389, 389, 410, 416, 416, 416, 425, 425], "ζ = 1/2": [17, 27, 33, 48, 51, 60, 61, 65, 69, 73, 76, 89, 92, 92, 106, 111, 112, 122, 130, 132, 150, 157, 158, 163, 166, 169, 191, 197, 197, 208, 234, 243, 243, 251, 294, 301, 316, 316, 318, 321, 345, 351, 354, 356, 359, 363, 392, 396, 400, 410, 415, 417, 425, 432]}, "(0, 0, ζ)": {"ζ = 0": [0, 0, 0, 41, 41, 45, 67, 67, 72, 75, 85, 90, 92, 92, 98, 98, 113, 113, 150, 150, 157, 160, 165, 165, 174, 179, 191, 191, 192, 192, 230, 230, 238, 238, 292, 292, 311, 311, 325, 325, 326, 326, 335, 337, 391, 391, 396, 399, 403, 403, 412, 415, 422, 426], "ζ = 1/4*": [12, 12, 21, 35, 35, 44, 71, 71, 73, 73, 87, 91, 92, 92, 98, 98, 108, 108, 153, 153, 157, 159, 163, 163, 175, 179, 191, 191, 192, 192, 232, 232, 237, 237, 294, 294, 308, 308, 325, 325, 326, 326, 335, 337, 393, 393, 396, 398, 401, 401, 413, 415, 423, 425], "ζ = 1/2": [24, 24, 24, 24, 37, 37, 69, 69, 85, 85, 85, 85, 90, 90, 101, 101, 101, 101, 158, 158, 159, 159, 159, 159, 177, 177, 191, 191, 191, 191, 235, 235, 235, 235, 300, 300, 300, 300, 326, 326, 326, 326, 336, 336, 397, 397, 398, 398, 398, 398, 414, 414, 424, 424]}}, "density_of_states": {"bin_width_cm-1": 25, "percent_of_modes": [1, 6, 11, 7, 7, 4, 10, 7, 2, 6, 2, 2, 7, 6, 5, 6, 8, 2]}, "mean_frequency_cm-1": 214, "mean_frequency_by_element_cm-1": {"Tl": 109, "Ag": 83, "Zn": 183, "F": 259}, "debye_temperature_of_the_mean_frequency_K": 411, "widest_gap_cm-1": 30, "branch_groups": [{"branches": 30, "range_cm-1": [0, 212], "kinetic_energy_percent": {"F": 47, "Ag": 20, "Tl": 18, "Zn": 15}}, {"branches": 4, "range_cm-1": [224, 262], "kinetic_energy_percent": {"F": 97}}, {"branches": 20, "range_cm-1": [292, 435], "kinetic_energy_percent": {"F": 89}}], "zero_point_energy_meV_per_atom": 39.8, "vibrational_free_energy_meV_per_atom": {"50 K": 39, "100 K": 35, "200 K": 16, "298 K": -12, "600 K": -140, "1000 K": -368}, "vibrational_entropy_J_per_K_mol_atoms": {"50 K": 4.9, "100 K": 11.8, "200 K": 23.3, "298 K": 31.8, "600 K": 48.2, "1000 K": 60.7}, "isochoric_heat_capacity_J_per_K_mol_atoms": {"50 K": 7.0, "100 K": 13.2, "200 K": 19.8, "298 K": 22.3, "600 K": 24.2, "1000 K": 24.7}, "isochoric_specific_heat_at_298_K_J_per_g_K": 0.408, "mean_on_site_force_constant_N_per_m": {"Tl": 284, "Ag": 53, "Zn": 170, "F": 91}, "rms_displacement_along_one_axis_at_298_K_Å": {"Tl": 0.139, "Ag": 0.141, "Zn": 0.133, "F": 0.164}, "rms_displacement_along_one_axis_at_0_K_Å": {"Tl": 0.039, "Ag": 0.048, "Zn": 0.048, "F": 0.072}, "rms_displacement_by_axis_at_298_K_Å": {"Tl": {"c": 0.177, "perpendicular to c": 0.116}, "Ag": {"c": 0.136, "perpendicular to c": 0.144}, "Zn": {"c": 0.158, "perpendicular to c": 0.119}, "F": {"c": 0.179, "perpendicular to c": 0.156}}}, "ground_state": {"method": "r²SCAN", "program": "dft", "energy_above_hull_meV_per_atom": 44, "magnetic_order": "none"}, "notes_on_the_results": {"notes": ["The zone's boundary is listed only where a wave doubles the cell. The softest mode there has 56% of its kinetic energy on Tl, 31% on Ag and 11% on F."]}, "run_times": {"this_property": ["r²SCAN single point, 48 runs: from 10 s (18 atoms, 384 k-points) to 5.7 min (36 atoms, 192 k-points) on 16 vCPUs, summing to 80 min.", "r²SCAN DFPT permittivity and Born charges with their ground state (18 atoms, 144 k-points, further k-points of its own for the field's response): 66 s on 16 vCPUs (Intel Xeon).", "phonopy, phonon spectrum and thermal properties from given force constants (18 atoms): 6 s on 4 vCPUs (AMD EPYC).", "phonopy, phonon density of states from given force constants (18 atoms): 3 s on 4 vCPUs (AMD EPYC).", "phonopy, phonon dispersion from given force constants (18 atoms): 2 s on 4 vCPUs (AMD EPYC).", "Together these used 22 vCPU-hours."]}}